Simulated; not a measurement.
{"formula": "Cs4BeBi2", "space_group": "R-3m", "property": "band gap", "method": {"name": "HSE06, without phonons or spin–orbit coupling, but for the values that name the coupling", "program": "dft", "known_error": "In our tests on 56 compounds of Tl, Pb or Bi, HSE06 without spin–orbit coupling missed the measured gap by 0.5 eV on average, and was usually too wide."}, "notes": ["The change that spin–orbit coupling makes to the gap is from HSE06 made self-consistent with it.", "In our tests on 16 gaps under 4 eV, HSE06 with the coupling was 0.2 eV narrower than measured on average, and it can be 1 eV narrower in an ionic crystal.", "Coordinates of k are in the reciprocal axes of the conventional cell."], "values": {"band_gap_eV": 1.26, "gap_type": "indirect", "valence_top_at": "zone-boundary point k = (0.5, 0, 0.5)", "conduction_bottom_at": "Γ", "least_direct_gap_eV": 1.43, "least_direct_gap_at": "Γ", "band_gap_with_spin_orbit_eV": 0.95, "gap_type_with_spin_orbit": "direct, or nearly so", "least_direct_gap_with_spin_orbit_eV": 0.95}, "structure": {"cell": {"a": 6.458, "c": 29.758}, "sites": [["Cs", "6c", 0, 0, 0.2077], ["Cs", "6c", 0, 0, 0.3625], ["Be", "3a", 0, 0, 0], ["Bi", "6c", 0, 0, 0.0785]], "relaxed_in": "r²SCAN+rVV10", "starting_structure": "a calculated one from the Alexandria database"}, "ground_state": {"method": "r²SCAN+rVV10", "program": "dft", "energy_above_hull_meV_per_atom": 45, "band_gap_eV": 1.01, "band_gap_with_spin_orbit_eV": 0.76, "magnetic_order": "none"}, "run_times": {"this_property": ["HSE06 single point with band energies, 2 runs (7 atoms): 19 s (16 k-points, bands at 2 k-points) and 26 s (49 k-points, bands at 3 k-points) on 16 vCPUs (Intel Xeon).", "HSE06+SOC single point with band energies (7 atoms, 16 k-points, bands at 2 k-points): 2.3 min on 16 vCPUs (Intel Xeon).", "Together these used 49 vCPU-minutes."]}}